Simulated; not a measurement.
{"formula": "KTlCrO4", "space_group": "Cmcm", "property": "orbital make-up of the electronic states", "method": {"name": "r²SCAN, with Löwdin's projections of the states", "program": "our DFT code", "known_error": "In our tests on 61 crystals, our DFT code and VASP agreed within 0.05 eV on a centre and 1 point on a share nine times in ten, but another choice of orbitals often changes a share by 10 to 60% of itself, and typically moves a centre by 0.1 eV, or by 0.3 for an early metal's d and 0.7 for a metal's p."}, "notes": ["Our DFT code projects the states on free atoms' orbitals, made orthogonal by Löwdin's method, and our own script averages over energy, so counts and shares are approximate.", "A shell's centre is the mean energy of the middle 80% of its filled states, over all its element's atoms, and its marks are the means around their 10% and 90% points. Its count includes its share of the bonds, so a formally empty shell has one too.", "What a shell has below the lowest energy that is counted, as in the 2s bands of N, O and F, is left out, so its count can be short.", "Energies are from the valence-band top, and states are counted down to −12 eV, or −17 for K 3p and Tl 6s. A shell may have gaps between its marks, so its centre is a mean and needn't be a level. Weight in a distant band can pull a mark far out, and the centre too.", "The shares of the highest filled and the lowest empty state are means over any states that are degenerate with them. Those within 0.3 eV can differ, since a flatter band nearby can outweigh that state.", "The rest of the states lies in shells that aren't named, such as most elements' outer s, or in no orbital, as between the atoms. Most metals' empty p shells aren't projected on, so their neighbours' counts and shares take in part of that weight.", "These states are calculated without spin–orbit coupling, which would split Tl 6p.", "The remaining notes are on the crystal's structure and ground state.", "The gap in r²SCAN is typically 20 to 30% too narrow, by our tests."], "structure": {"cell": {"a": 6.254, "b": 10.216, "c": 8.075}, "sites": [["K", "4c", 0, 0.3094, 0.25], ["Tl", "4a", 0, 0, 0], ["Cr", "4c", 0, 0.6451, 0.25], ["O", "8f", 0, 0.2623, 0.5845], ["O", "8g", 0.2148, 0.5508, 0.25]], "relaxed_in": "r²SCAN", "starting_structure": "a calculated one from the Alexandria database"}, "values": {"filled_shells": {"K 3p": {"electrons_per_atom": 6.0, "centre_eV": -12.34, "lower_mark_eV": -12.4, "upper_mark_eV": -12.3}, "Tl 6s": {"electrons_per_atom": 1.8, "centre_eV": -2.82, "lower_mark_eV": -5.4, "upper_mark_eV": -0.2}, "Tl 6p": {"electrons_per_atom": 0.5, "centre_eV": -3.44, "lower_mark_eV": -4.8, "upper_mark_eV": -1.3}, "Cr 3d": {"electrons_per_atom": 3.9, "centre_eV": -4.24, "lower_mark_eV": -4.8, "upper_mark_eV": -3.3}, "O 2p": {"electrons_per_atom": 4.7, "centre_eV": -2.73, "lower_mark_eV": -4.5, "upper_mark_eV": -1.1}}, "shares_within_0.3_eV_of_the_valence_band_top_percent": {"O 2p": 59, "Tl 6s": 33, "Cr 3d": 5, "Tl 6p": 1, "the rest": 3}, "shares_within_0.3_eV_of_the_conduction_band_bottom_percent": {"Cr 3d": 52, "O 2p": 31, "Tl 6p": 12, "the rest": 5}, "shares_of_the_highest_filled_state_percent": {"O 2p": 63, "Tl 6s": 31, "Cr 3d": 4, "the rest": 2}, "shares_of_the_lowest_empty_state_percent": {"Cr 3d": 53, "O 2p": 25, "Tl 6p": 18, "the rest": 4}}, "ground_state": {"method": "r²SCAN", "program": "our DFT code", "energy_above_hull_meV_per_atom": 31, "magnetic_order": "none"}, "notes_on_the_results": {"notes": ["The highest energy at which K 3p holds most of the states is −12.26 eV, and the next band begins 2.55 eV above that."]}, "run_times": {"this_property": ["Our DFT code, r²SCAN single point with density of states (14 atoms, 75 k-points, 847-point k-mesh for the density of states): 26 s on 16 vCPUs (Intel Xeon)."]}}